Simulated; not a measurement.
{"formula": "MgMnHfSe4", "space_group": "Imma", "property": "effective masses", "method": {"name": "r²SCAN without spin–orbit coupling or phonons, as the bare bands' conductivity masses, averaged over each edge's carriers at 300 K", "program": "The DFT code and BoltzTraP2 26.3.1", "known_error": "We have no test on magnets, whose masses depend strongly on the functional."}, "notes": ["A carrier's mass is the harmonic mean over directions.", "The distance to the next band is the least at one k-point, among the states within 0.1 eV of the edge.", "The moments are held in their order, which a real crystal may have lost at 300 K. Another order, even of nearly the same energy, can halve or double a heavy mass.", "The remaining notes are on the crystal's structure and ground state.", "r²SCAN can choose the wrong magnetic order, or give one to a crystal that really has none."], "caution": "Some of these results are doubtful; see the notes after them.", "values": {"electron_mass_mₑ": 0.52, "electron_masses_by_direction_mₑ": {"along b": 0.34, "along a": 0.46, "along c": 1.6}, "electron_density_of_states_mass_mₑ": 0.58, "effective_density_of_conduction_states_at_300_K_per_cm3": 1.1e+19, "distance_to_the_next_conduction_band_of_its_spin_eV": 0.03, "hole_mass_mₑ": 0.97, "hole_masses_by_direction_mₑ": {"along a": 0.58, "along b": 0.98, "along c": 3.1}, "hole_density_of_states_mass_mₑ": 1.3, "effective_density_of_valence_states_at_300_K_per_cm3": 3.7e+19, "distance_to_the_next_valence_band_of_its_spin_eV": 0.0}, "structure": {"cell": {"a": 7.786, "b": 7.83, "c": 11.307}, "sites": [["Mg", "4e", 0, 0.25, 0.641], ["Mn", "4c", 0.25, 0.25, 0.25], ["Hf", "4a", 0, 0, 0], ["Se", "8h", 0, 0.0191, 0.2349], ["Se", "8i", 0.2378, 0.25, 0.0025]], "relaxed_in": "r²SCAN", "starting_structure": "a calculated one from the Alexandria database"}, "ground_state": {"method": "r²SCAN", "program": "dft", "energy_above_hull_meV_per_atom": 58, "magnetic_order": "antiferromagnetic"}, "notes_on_the_results": {"notes": ["The gap of these bands, 0.41 eV, is well under HSE06's, 1.02, so their edges may be other states than the real ones, or have other shapes.", "The real crystal may be a metal, without these band edges.", "The magnetic cell is twice as large as the crystal's primitive cell. That folds the bands, so the next band can be the same one, brought from another wavevector.", "The remaining notes are on the crystal's structure and ground state.", "Without a U, the gap in r²SCAN of a compound with moments on an open d shell can be several times too narrow."]}, "run_times": {"this_property": ["r²SCAN single point with band energies, 6 runs (28 atoms, 150 k-points, spin-polarised): from 77 s (bands at 24 k-points) to 6.4 min (bands at 320 k-points) on 16 vCPUs (AMD EPYC), summing to 23 min.", "BoltzTraP2, band interpolation and Boltzmann transport (28 atoms, 8 bands, 448 irreducible k-points): 8 s on 4 vCPUs (AMD EPYC).", "Together these used 6.0 vCPU-hours."]}}